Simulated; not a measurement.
{"reaction": "TiMe(NMe2)3 → TiMe(NMe2)2 + NMe2", "what": "Loss of NMe2 from tris(dimethylamido)(methyl)titanium as a radical, in the gas", "ligands": {"Me": "methyl", "NMe2": "dimethylamido"}, "about": "Each species is calculated as one uncharged molecule in vacuum, in its lowest form found, whatever its form in a real solid, liquid or vapour. Molecules are chosen to fill series, and some have never been made.", "series": ["Loss of NMe2 from MMe(NMe2)3 as a radical, in the gas", "Loss of X from TiMeX3 as a radical, in the gas", "Loss of NMe2 from Ti(NMe2)3Z as a radical, in the gas"], "method": {"program": "The DFT code, in Gaussian basis sets, with all electrons and scalar relativity (X2C).", "structures": "Shapes, conformers and spins were searched with the learned potential OrbMol-v2. The lowest few of each spin were then relaxed in PBE0-D3(BJ), which also gave the harmonic vibrations. That used x2c-TZVPPall on C and H, and the energies' basis on other atoms.", "energies": "Single points on those structures, each with a search for lower electronic states, in x2c-TZVPPall (quadruple zeta from K on) with added diffuse functions, and with no counterpoise correction. Open shells are unrestricted, and so is a singlet where that lowers it. Each species has the spin that is lowest in ωB97M-V, which is the main method. ωB97M(2) is a double hybrid. Its second-order term can fail badly for a partly filled d shell, above all in the first row.", "CCSD(T)": "On restricted Hartree–Fock orbitals, in x2c-TZVPPall, plus MP2's change on going to x2c-QZVPPall with added diffuse functions. Hf to Hg instead have cc-pwCVTZ-PP and cc-pwCVQZ-PP, with core potentials. The valence is correlated, with any shells just under it, and the rest is frozen. It isn't extrapolated to a complete basis.", "thermal_terms": "An ideal gas at 1 bar, of rigid rotors with PBE0-D3(BJ)'s unscaled harmonic vibrations. The entropy of modes under about 100 cm⁻¹ is damped by Grimme's formula. Only one conformer counts, so entropies and free energies of floppy molecules are rough. All the methods share these terms, and the spin–orbit shift.", "charges_and_bond_orders": "Intrinsic charges and spin populations come from the DFT code's own form of intrinsic atomic orbitals, and bond orders are Wiberg–Mayer indices in similar orbitals.", "spin_orbit_coupling": "Only degenerate radicals' first-order lowering is counted, from their PBE0 orbitals, or for a free atom from the DFT code's built-in PBE atom."}, "check_against_measurements": "This reaction counts as unchecked, as the check had too few cases like it. On 30 measured transition metals' bond enthalpies (nearly all to F, Cl or methyl, and none of them to Zr or Hf), ωB97M-V is off by a mean of 18 kJ/mol (4.8%), and passes the marks that were set beforehand.", "check_of_the_search": "Of 139 random reactions that were searched again, with 2.5 times the effort and other random starts, 0 of 263 species and 2 of 32 saddles came out over 4 kJ/mol lower. The largest fall in a barrier was 41 kJ/mol (13%). The reaction enthalpies moved by a mean of 0.1 kJ/mol (0.04%). That leaves out 1 whose repeat hadn't ended.", "doubts": ["Some of these results are doubtful; see the notes after them."], "products_less_reactants": {"enthalpy_at_298_K_kJ_per_mol": {"ωB97M-V": 327.9, "PBE0-D3(BJ)": 325.3, "r²SCAN-D4": 334.3, "ωB97M(2)": 353.7, "CCSD(T)": 362.1}, "agreement": "The 5 values agree on its sign. They span 37 kJ/mol, or 11% of ωB97M-V's.", "its_parts_kJ_per_mol": {"ωB97M-V electronic energy": 339.7, "spin–orbit shift": 0.0, "PBE0-D3(BJ) zero-point energy": -14.7, "heating to 298 K": 2.9}, "PBE0-D3(BJ)_entropy_at_298_K_J_per_mol_K": 209, "ωB97M-V_Gibbs_energy_at_1_bar_kJ_per_mol": {"298 K": 266, "500 K": 224, "700 K": 182}, "D3(BJ)_dispersion's_part_of_PBE0's_value_kJ_per_mol": 22.9}, "the_broken_bond_in_PBE0-D3(BJ)": {"ligand": "NMe2", "distances_Å": {"Ti–N": 1.887}, "bond_order": 1.01, "relaxed_force_constant_N_per_m": 318, "ligand's_intrinsic_charge_e": -0.29, "ligand's_Bader_charge_e": -0.5, "electronic_energy_to_part_the_unrelaxed_fragments_kJ_per_mol": 365, "their_relaxation_afterwards_kJ_per_mol": {"the rest": -27, "the ligand": -1}}, "ceilings_on_the_rate": {"method": "A rough ceiling, as no path was searched: the equilibrium constant, times the rate at which the two products would rejoin if every collision of hard spheres 5 Å across did so, and at most kT/h. A barrier to rejoining, a change of spin or the need to line up makes the real rate lower, perhaps by powers of ten. It's the forward rate alone, in the high-pressure limit, so a small molecule at a reactor's pressure can be far slower, and a surface far faster. The rates aren't checked against measurements, and an error of 10 kJ/mol changes one 8-fold at 300 °C. The methods share their entropies, whose error can be tenfold too, and isn't in the spread.", "200 °C": {"log10_of_the_rate_per_s": {"ωB97M-V": -15.5, "PBE0-D3(BJ)": -15.2, "r²SCAN-D4": -16.2, "ωB97M(2)": -18.3, "CCSD(T)": -19.3}, "spread_across_methods_in_powers_of_ten": 4.1, "in_ωB97M-V": {"set_by": "the products' parting", "ΔH_kJ_per_mol": 327, "log10_of_the_prefactor_of_exp(−ΔH/RT)_per_s": 20.6}}, "300 °C": {"log10_of_the_rate_per_s": {"ωB97M-V": -9.2, "PBE0-D3(BJ)": -9.0, "r²SCAN-D4": -9.8, "ωB97M(2)": -11.6, "CCSD(T)": -12.3}, "spread_across_methods_in_powers_of_ten": 3.4, "in_ωB97M-V": {"set_by": "the products' parting", "ΔH_kJ_per_mol": 326, "log10_of_the_prefactor_of_exp(−ΔH/RT)_per_s": 20.4}}, "400 °C": {"log10_of_the_rate_per_s": {"ωB97M-V": -4.8, "PBE0-D3(BJ)": -4.6, "r²SCAN-D4": -5.3, "ωB97M(2)": -6.9, "CCSD(T)": -7.5}, "spread_across_methods_in_powers_of_ten": 2.9, "in_ωB97M-V": {"set_by": "the products' parting", "ΔH_kJ_per_mol": 324, "log10_of_the_prefactor_of_exp(−ΔH/RT)_per_s": 20.3}}}, "species": [{"species": "TiMe(NMe2)3", "name": "tris(dimethylamido)(methyl)titanium", "formula": "C7H21N3Ti", "spin": "singlet", "starts_relaxed": {"by the learned potential": 32, "by DFT, until clearly higher": 1}, "in_PBE0-D3(BJ)": {"bonds_to_the_centre": [{"ligand": "Me", "count": 1, "distances_Å": {"Ti–C": 2.11}, "bond_order": 0.78, "relaxed_force_constant_N_per_m": 176, "ligand's_intrinsic_charge_e": -0.44}, {"ligand": "NMe2", "count": 3, "distances_Å": {"Ti–N": 1.887}, "bond_order": 1.01, "relaxed_force_constant_N_per_m": 318, "ligand's_intrinsic_charge_e": -0.29}], "angles_degrees": {"C–Ti–N": [108], "N–Ti–N": [111]}, "centre's_charge_e": {"intrinsic": 1.32, "Bader": 2.06}, "dipole_moment_D": 1.37, "highest_filled_level_eV": -6.16, "orbital_gap_eV": 5.76, "zero_point_energy_kJ_per_mol": 733.6, "entropy_at_298_K_J_per_mol_K": 555, "strongest_harmonic_infrared_bands_[cm⁻¹,km/mol]": [[625, 189], [989, 411], [1298, 168], [2973, 636], [3011, 255]], "atoms_Å": "Ti 0.000 0.000 0.000; C -1.322 -1.306 0.999; H -2.143 -1.616 0.344; H -0.805 -2.212 1.336; H -1.762 -0.827 1.881; C -0.471 -1.256 -2.480; N 0.580 -0.863 -1.574; C 1.887 -1.260 -2.017; H -0.336 -0.809 -3.476; H -1.448 -0.933 -2.107; H -0.515 -2.346 -2.607; H 2.646 -0.940 -1.301; H 2.134 -0.812 -2.990; H 1.963 -2.351 -2.133; C 2.173 -0.819 1.598; N 1.448 0.348 1.159; C 1.929 1.568 1.744; H 1.775 -1.725 1.130; H 2.103 -0.958 2.686; H 3.239 -0.755 1.338; H 1.859 1.549 2.841; H 1.353 2.419 1.381; H 2.984 1.745 1.490; C -1.514 2.261 0.739; N -0.948 1.581 -0.400; C -1.266 2.212 -1.650; H -1.247 1.749 1.670; H -2.611 2.297 0.691; H -1.149 3.295 0.817; H -0.889 3.243 -1.687; H -0.818 1.664 -2.480; H -2.352 2.258 -1.817"}}, {"species": "TiMe(NMe2)2", "name": "bis(dimethylamido)(methyl)titanium", "formula": "C5H15N2Ti", "spin": "doublet", "⟨S²⟩_in_ωB97M-V": 0.754, "starts_relaxed": {"by the learned potential": 32, "by DFT, until clearly higher": 1}, "in_PBE0-D3(BJ)": {"bonds_to_the_centre": [{"ligand": "Me", "count": 1, "distances_Å": {"Ti–C": 2.117}, "bond_order": 0.81, "relaxed_force_constant_N_per_m": 168, "ligand's_intrinsic_charge_e": -0.46}, {"ligand": "NMe2", "count": 2, "distances_Å": {"Ti–N": 1.9}, "bond_order": 1.0, "relaxed_force_constant_N_per_m": 308, "ligand's_intrinsic_charge_e": -0.34}], "angles_degrees": {"C–Ti–N": [117, 120], "N–Ti–N": [123]}, "centre's_charge_e": {"intrinsic": 1.14, "Bader": 1.7}, "centre's_intrinsic_spin_population": 1.11, "dipole_moment_D": 1.29, "highest_filled_level_eV": -4.89, "orbital_gap_eV": 4.13, "zero_point_energy_kJ_per_mol": 516.1, "entropy_at_298_K_J_per_mol_K": 484, "strongest_harmonic_infrared_bands_[cm⁻¹,km/mol]": [[618, 140], [987, 253], [1294, 107], [2975, 455], [3013, 159]], "atoms_Å": "Ti 0.000 0.000 0.000; C -1.990 -0.161 0.703; H -2.616 -0.600 -0.084; H -2.395 0.834 0.925; H -2.110 -0.777 1.599; C 1.147 -1.634 2.123; N 1.383 -0.979 0.860; C 2.725 -1.178 0.383; H 1.821 -1.256 2.905; H 0.122 -1.467 2.464; H 1.299 -2.720 2.052; H 2.869 -0.708 -0.593; H 2.956 -2.246 0.266; H 3.470 -0.755 1.072; C 1.566 1.634 -2.016; N 0.325 1.192 -1.441; C -0.823 1.786 -2.085; H 2.418 1.200 -1.490; H 1.668 2.727 -1.959; H 1.647 1.353 -3.076; H -1.754 1.439 -1.627; H -0.809 2.883 -2.008; H -0.866 1.529 -3.153"}}, {"species": "NMe2", "name": "dimethylaminyl radical", "formula": "C2H6N", "smiles": "C[N]C", "spin": "doublet", "⟨S²⟩_in_ωB97M-V": 0.754}], "notes_on_the_results": {"doubts": ["ωB97M-V's reaction energy is 34 kJ/mol below CCSD(T)'s 374 (both electronic), so the main value is unsure."]}, "run_times": ["search over shapes, conformers and spins, with the learned potential OrbMol-v2, 3 runs (9 to 32 atoms): 11 to 348 s each on 4 vCPUs (AMD EPYC).", "PBE0-D3(BJ) relaxations and vibrations, in the DFT code (32 atoms): 316 s on 16 vCPUs (AMD EPYC).", "single points in four functionals, with PBE0's charges and bond orders, in the DFT code (32 atoms): 181 s on 16 vCPUs (AMD EPYC).", "PBE0-D3(BJ) relaxations and vibrations, in the DFT code (23 atoms): 410 s on 8 vCPUs (AMD EPYC).", "single points in four functionals, with PBE0's charges and bond orders, in the DFT code (23 atoms): 405 s on 8 vCPUs (AMD EPYC).", "PBE0-D3(BJ) relaxations and vibrations, in the DFT code (9 atoms): 16 s on 4 vCPUs (AMD EPYC).", "single points in four functionals, with PBE0's charges and bond orders, in the DFT code (9 atoms): 31 s on 4 vCPUs (AMD EPYC).", "CCSD(T) in a triple-zeta basis, and MP2 in a quadruple-zeta one, in the DFT code, 2 runs (23 to 32 atoms): 70 to 88 s each on one H200.", "CCSD(T) in a triple-zeta basis, and MP2 in a quadruple-zeta one, in the DFT code (9 atoms): 28 s on 8 vCPUs (AMD EPYC).", "PBE0-D3(BJ) single points of the two unrelaxed fragments, in the DFT code (23 atoms): 27 s on 8 vCPUs (AMD EPYC)."]}